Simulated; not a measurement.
{"formula": "Pd3Sn", "space_group": "Pm-3m", "property": "relaxed structure and ground state", "method": {"name": "r²SCAN", "program": "ABINIT 10.8.3", "in_general": "The crystal is relaxed with density functional theory in ABINIT, a plane-wave PAW code, using r²SCAN, a meta-GGA functional, with spin. DFT starts from a learned potential's guess (PET-MAD or PET-OMat) where that lies near the starting structure, and from the starting structure too where the guess goes far. A few collinear magnetic orders are tried wherever a moment survives, and the relaxation keeps the starting symmetry unless such an order lowers it. All this is at 0 K, for perfectly ordered crystals, without zero-point energy, spin–orbit coupling, a Hubbard U or long-range dispersion forces. ABINIT's PAW files are the JTH set, which was made with PBE.", "caveats": ["Grey tin, the reference for Sn, really lies about 0.02 eV per atom below white tin, the metal (Mehl et al., arXiv:2010.07168), and r²SCAN makes that 0.13. So a metal's formation energy can be about 0.1 eV too high for each Sn atom, as our fit to measured intermetallics also finds, with a wide scatter. That changes its energy above competing phases only as far as elemental Sn is one of those competing phases."]}, "notes": ["Grey tin, the reference for Sn, really lies about 0.02 eV per atom below white tin, the metal (Mehl et al., arXiv:2010.07168), and r²SCAN makes that 0.13. So a metal's formation energy can be about 0.1 eV too high for each Sn atom, as our fit to measured intermetallics also finds, with a wide scatter. That changes its energy above competing phases only as far as elemental Sn is one of those competing phases."], "values": {"volume_Å3_per_atom": 16.14, "density_g_per_cm3": 11.27, "formation_energy_eV_per_atom": -0.495, "band_gap_eV": 0.0, "magnetic_order": "none"}, "structure": {"cell": {"a": 4.011}, "sites": [["Pd", "3c", 0, 0.5, 0.5], ["Sn", "1a", 0, 0, 0]], "relaxed_in": "r²SCAN", "starting_structure": "a measured one from the Crystallography Open Database", "before_relaxation": {"space_group": "Pm-3m", "cell": {"a": 3.967}, "sites": [["Pd", "3c", 0, 0.5, 0.5], ["Sn", "1a", 0, 0, 0]]}}, "measured": ["Measured at an unlisted temperature: a = 3.967 Å (Shelton et al., The Canadian Mineralogist 19, 599, 1981; COD 9004160). The relaxed volume is 3.4% larger."], "notes_on_the_results": {"notes": ["Relaxed Pd₃Sn: space group Pm-3m, 4 atoms in the primitive cell, 16.14 Å³ per atom, 11.27 g/cm³", "Neighbours: Pd has 8 Pd at 2.84 Å and 4 Sn at 2.84 Å [cuboctahedron]. Sn has 12 Pd at 2.84 Å [cuboctahedron].", "Formation energy: −0.495 eV per atom, from fcc Pd (space group Fm-3m, ferromagnetic in r²SCAN, unlike the real metal; the moments lower it by about 10 meV per atom) and grey Sn (space group Fd-3m).", "Magnetism: no moments. No lower state came from starting with parallel spins.", "Band gap (r²SCAN): none, as the valence and conduction bands overlap, by at least 0.67 eV. The density of states at the Fermi level, averaged over about 0.1 eV, is 0.21 per eV per atom."]}, "run_times": {"this_calculation": ["ABINIT, r²SCAN single point, 3 runs (4 atoms, light settings): from 55 s (500 k-points) to 1.9 min (500 k-points, spin-polarised) on 16 vCPUs (Intel Xeon), summing to 4.0 min.", "The learned potential PET-OMat, finite-difference Hessian to precondition DFT's relaxation, 2 runs (4 atoms): 6 to 7 s each on 4 vCPUs (AMD EPYC).", "ABINIT, r²SCAN relaxation, 2 runs (4 atoms, 2 steps): 1.7 min (500 k-points) and 3.1 min (13×13×13 k-mesh) on 16 vCPUs.", "ABINIT, r²SCAN single point with band energies (4 atoms, 686 k-points, bands at 342 k-points): 3.3 min on 16 vCPUs (AMD EPYC).", "Together these used 3.2 vCPU-hours."]}}